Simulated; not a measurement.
{"material": "amorphous Hf₈₅Al₁₅ oxide", "family": "amorphous high-κ oxides", "design": {"base": "Hf", "second": "Al", "second_percent": 15, "third": null, "third_percent": 0, "fourth": null, "fourth_percent": 0, "nitrogen": 0}, "nominal_atomic_percent": {"Al": 5.13, "Hf": 29.06, "O": 65.81}, "method": "One cell of this glass, which learned potentials quenched from the melt and DFT then relaxed. One cell's values scatter about the glass's. Springs kept the hot anions from pairing. So fast a quench leaves more disorder than a real glass has, and the composition may really crystallise or unmix. VASP then calculated the cells in r²SCAN+rVV10 at one k-point, without spin. A cell counts as relaxed if no force is over 0.15 eV/Å. A learned potential proposes how the ions follow a strain or a field, and directions in which it slides are pinned. That can leave one cell's modulus a fifth too high. The moduli are Voigt's averages, an upper bound. Neighbours are counted within 1.32 times the cation's usual distance to its three nearest anions, and their means are over the cations. The mean bond length averages each kind of bond's median. The formation energy is from the elements' crystals and molecules, whose runs had their own cutoff and k-meshes, with no correction. The electrons' responses are plain r²SCAN's. The spectrum is of independent electrons on a finer mesh, with the empty bands raised by HSE06's shift. Tauc's line is fitted where α is 30,000 to 200,000 per cm, and no gap is given where it ends well below the cells' lowest transitions. The index is at 633 nm, from ε∞ in a finite field, with that spectrum's dispersion.", "check_against_measurements": {"summary": "Against measurements on dense films and bulk glasses of oxides and oxynitrides, this method's mean error, and its root-mean-square error in a change, were: density 1% low and 5% (45 cases); Young's modulus 18% low and 21% (29 cases); index 1% high and 3% (34 cases); dielectric constant κ 3% low and 37% (76 cases); Tauc gap 13% low and 23% (31 cases, and 1 with no value). Over amorphous materials of all sorts, they were 1% high and 2% for 50 bond lengths, and 1% high and 13% for 53 coordination numbers. No formation energy or thermal conductivity was compared.", "properties": {"density": {"bar": "met", "least_change_taken_as_resolved": "12%"}, "Young's modulus": {"bar": "missed, with an error in a change of 21% (23% among films), against a bar of 11% and 64% for predicting no change", "least_change_taken_as_resolved": "26%"}, "refractive index": {"bar": "missed, with an error in a change of 4.1% among films, against a bar of 3.5% and 19% for predicting no change", "least_change_taken_as_resolved": "7%"}, "dielectric constant κ": {"bar": "missed, with an error in a change of 37% (45% among films), against a bar of 15% and 90% for predicting no change", "least_change_taken_as_resolved": "57%"}, "Tauc gap": {"bar": "missed, with an error in a change of 23%, against a bar of 9% and 39% for predicting no change", "least_change_taken_as_resolved": "26%"}, "mean bond length": {"bar": "missed, with an error in a change of 2.7% among films, against a bar of 2% and 22% for predicting no change", "least_change_taken_as_resolved": "4%"}, "mean coordination number": {"bar": "missed, with an error in a change of 13% (15% among films), against a bar of 10% and 69% for predicting no change", "least_change_taken_as_resolved": "17%"}}}, "atoms_in_the_cell": {"Al": 4, "Hf": 29, "O": 64}, "density_g_per_cm3": 8.81, "youngs_modulus_gpa": 152.918, "mean_coordination": 6.182, "mean_bond_length_angstrom": 2.082, "formation_energy_ev_per_atom": -3.68, "static_dielectric_constant": 17.44, "refractive_index": 2.039, "tauc_gap_ev": 5.663, "bulk_modulus_gpa": 130.992, "shear_modulus_gpa": 58.57, "electronic_dielectric_constant": 4.045, "hse06_gap_between_levels_at_gamma_ev": 5.775, "failures": [], "structure_from_the_learned_potential": {"cubic_cell_side_angstrom": 10.617, "positions_angstrom": {"Al": [[6.742, 2.234, 7.336], [1.062, 5.504, 8.032], [8.348, 0.198, 7.729], [3.324, 8.771, 1.034]], "Hf": [[6.795, 4.193, 9.817], [8.776, 3.382, 1.388], [7.357, 6.442, 2.538], [6.862, 5.688, 6.906], [10.352, 8.539, 8.135], [7.268, 3.671, 4.481], [1.059, 10.368, 5.029], [9.727, 6.343, 10.311], [9.677, 3.092, 8.29], [10.461, 7.936, 2.431], [10.366, 5.7, 5.262], [6.316, 1.366, 1.861], [5.69, 9.487, 3.824], [2.972, 7.201, 3.255], [4.561, 4.175, 1.621], [4.326, 4.344, 5.207], [4.362, 6.348, 9.258], [1.913, 0.413, 8.257], [2.824, 7.779, 6.227], [8.415, 8.337, 5.282], [4.77, 0.705, 9.793], [8.962, 0.28, 3.234], [3.771, 3.474, 8.297], [1.32, 2.8, 5.222], [1.279, 4.625, 2.465], [3.002, 1.249, 2.134], [5.555, 9.15, 7.488], [7.673, 9.342, 0.085], [10.42, 0.611, 0.13]], "O": [[0.794, 9.851, 9.43], [0.068, 4.001, 4.074], [3.603, 10.397, 0.561], [8.555, 2.879, 9.949], [6.127, 8.986, 9.485], [10.333, 1.218, 4.372], [4.378, 8.493, 2.514], [0.241, 6.287, 1.3], [6.4, 6.074, 8.989], [6.587, 0.328, 7.525], [2.54, 4.094, 4.268], [7.13, 10.021, 2.121], [5.723, 5.852, 1.697], [10.121, 9.266, 4.11], [3.037, 1.851, 9.205], [9.201, 6.91, 3.919], [5.604, 2.478, 8.731], [8.152, 4.638, 2.913], [6.173, 5.363, 5.007], [0.423, 4.012, 6.768], [0.055, 3.673, 1.235], [0.342, 1.755, 9.051], [8.532, 1.835, 7.151], [8.218, 5.176, 0.309], [2.264, 1.12, 4.098], [0.707, 7.028, 8.968], [2.286, 8.767, 4.551], [2.675, 3.201, 1.915], [3.076, 5.639, 2.017], [6.574, 0.578, 0.021], [9.666, 7.2, 6.557], [1.456, 6.331, 6.466], [3.148, 3.074, 6.459], [4.924, 4.921, 7.221], [1.281, 0.848, 1.322], [4.683, 4.452, 10.126], [4.881, 0.594, 3.078], [1.208, 1.147, 6.546], [8.465, 7.601, 1.327], [7.542, 3.986, 7.919], [3.903, 10.3, 8.216], [5.25, 3.589, 3.463], [9.243, 9.685, 6.783], [4.761, 9.215, 5.598], [6.816, 7.785, 3.918], [8.81, 10.48, 9.405], [1.468, 9.261, 6.945], [6.041, 2.811, 5.858], [3.684, 7.561, 10.512], [10.26, 4.878, 8.999], [4.566, 2.027, 0.923], [1.811, 8.418, 1.923], [7.677, 2.0, 3.359], [2.659, 5.118, 8.704], [8.498, 4.81, 5.725], [1.05, 6.47, 3.699], [4.175, 7.599, 7.69], [9.813, 9.68, 1.483], [6.62, 3.288, 1.08], [8.899, 7.967, 9.452], [8.958, 1.353, 1.408], [3.735, 6.428, 4.958], [6.978, 7.768, 6.716], [7.583, 10.127, 4.649]]}}, "structure_relaxed_by_dft": {"cubic_cell_side_angstrom": 10.594, "positions_angstrom": {"Al": [[6.722, 2.232, 7.322], [1.054, 5.495, 8.011], [8.329, 0.197, 7.699], [3.295, 8.761, 1.027]], "Hf": [[6.793, 4.181, 9.804], [8.763, 3.374, 1.402], [7.344, 6.421, 2.539], [6.86, 5.676, 6.9], [10.327, 8.533, 8.132], [7.258, 3.657, 4.484], [1.042, 10.335, 5.026], [9.705, 6.33, 10.289], [9.654, 3.091, 8.249], [10.429, 7.92, 2.423], [10.357, 5.688, 5.247], [6.315, 1.364, 1.846], [5.669, 9.474, 3.82], [2.963, 7.179, 3.244], [4.55, 4.161, 1.611], [4.317, 4.342, 5.199], [4.357, 6.332, 9.254], [1.916, 0.409, 8.241], [2.83, 7.782, 6.213], [8.394, 8.314, 5.267], [4.774, 0.704, 9.757], [8.932, 0.274, 3.227], [3.763, 3.471, 8.283], [1.332, 2.78, 5.201], [1.281, 4.608, 2.447], [3.004, 1.24, 2.124], [5.544, 9.117, 7.475], [7.668, 9.316, 0.094], [10.388, 0.644, 0.121]], "O": [[0.793, 9.836, 9.422], [0.068, 3.987, 4.058], [3.608, 10.382, 0.565], [8.556, 2.873, 9.931], [6.112, 8.952, 9.47], [10.308, 1.215, 4.354], [4.358, 8.487, 2.509], [0.237, 6.253, 1.308], [6.401, 6.055, 8.974], [6.562, 0.329, 7.527], [2.536, 4.089, 4.244], [7.114, 9.989, 2.131], [5.716, 5.849, 1.667], [10.082, 9.238, 4.092], [3.036, 1.846, 9.186], [9.174, 6.882, 3.912], [5.595, 2.472, 8.721], [8.14, 4.623, 2.923], [6.17, 5.361, 4.997], [0.43, 4.011, 6.759], [0.071, 3.625, 1.211], [0.347, 1.758, 9.015], [8.506, 1.829, 7.112], [8.208, 5.162, 0.331], [2.252, 1.115, 4.083], [0.699, 7.016, 8.954], [2.265, 8.753, 4.534], [2.673, 3.188, 1.892], [3.072, 5.625, 2.002], [6.578, 0.568, 0.016], [9.63, 7.175, 6.549], [1.453, 6.331, 6.454], [3.137, 3.075, 6.441], [4.92, 4.914, 7.216], [1.276, 0.831, 1.322], [4.676, 4.433, 10.102], [4.876, 0.603, 3.073], [1.215, 1.145, 6.527], [8.459, 7.581, 1.332], [7.524, 3.958, 7.905], [3.894, 10.269, 8.193], [5.246, 3.595, 3.456], [9.239, 9.671, 6.751], [4.728, 9.186, 5.593], [6.801, 7.779, 3.91], [8.798, 10.454, 9.368], [1.46, 9.241, 6.936], [6.007, 2.811, 5.852], [3.651, 7.553, 10.487], [10.206, 4.883, 8.96], [4.57, 2.028, 0.91], [1.791, 8.403, 1.918], [7.666, 1.997, 3.354], [2.646, 5.107, 8.697], [8.482, 4.793, 5.731], [1.05, 6.453, 3.693], [4.167, 7.576, 7.684], [9.781, 9.659, 1.454], [6.615, 3.284, 1.083], [8.868, 7.949, 9.437], [8.908, 1.341, 1.401], [3.726, 6.417, 4.949], [6.96, 7.754, 6.705], [7.555, 10.115, 4.656]]}}, "run_times": ["melt and quench on the learned potential PET-MAD-S 1.6, 2 runs (102 atoms): 5,685 to 7,528 s each on 4 vCPUs (AMD EPYC).", "r²SCAN+rVV10 relaxation in VASP, 6 runs (97 to 102 atoms): 261 to 987 s each on 16 vCPUs (AMD EPYC, Intel Xeon).", "r²SCAN response to a field in VASP, 4 runs (97 to 102 atoms): 830 to 1,935 s each on 16 vCPUs (AMD EPYC, Intel Xeon).", "r²SCAN+rVV10 force constants in VASP, 4 runs (97 to 102 atoms): 506 to 1,117 s each on 16 vCPUs (AMD EPYC).", "r²SCAN+rVV10 elastic constants in VASP, 5 runs (97 to 102 atoms): 752 to 1,141 s each on 16 vCPUs (AMD EPYC, Intel Xeon).", "HSE06 levels in VASP, 4 runs (97 to 102 atoms): 169 to 264 s each on 16 vCPUs (AMD EPYC, Intel Xeon).", "r²SCAN optical spectrum in VASP, 4 runs (97 to 102 atoms): 566 to 755 s each on 16 vCPUs (AMD EPYC, Intel Xeon).", "melt and quench on the learned potential PET-MAD-S 1.6 (with VASP's single points, to correct its pressure), 4 runs (97 to 102 atoms): 2,963 to 9,723 s each on 4 vCPUs (AMD EPYC, Intel Xeon).", "r²SCAN+rVV10 elastic constants in VASP, with no result: 1,196 s on 16 vCPUs (AMD EPYC)."]}